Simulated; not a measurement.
{"formula": "La", "space_group": "Fm-3m", "property": "phonon spectrum", "method": {"name": "harmonic phonons by finite displacements in r²SCAN", "program": "Our DFT code for the forces and phonopy 4.13 for the interpolation, with our own scripts for the force constants and sums", "known_error": "In our tests of r²SCAN, 11 of 136 crystals with a measured structure had an imaginary mode, and in 7 crystals whose lowest mode was at 20i to 73i cm⁻¹, VASP's lay within 9 cm⁻¹ of it."}, "notes": ["The force constants are from frozen waves at 16 distinct wavevectors, on a superlattice that is at least 22 Å across. The softest waves were calculated again with more k-points.", "The electrons are smeared by 0.15 eV, which weakens any anomaly that comes from the Fermi surface.", "The zone's boundary is listed only where a wave doubles the cell.", "In a metal an imaginary mode can depend on the functional: in our test on a compound without moments, one of about 70i cm⁻¹ in r²SCAN was a real 75 in PBEsol.", "The k-points can move a metal's low modes far: in our tests a denser mesh raised one by half in one metal, and made a large imaginary one real in another.", "The dispersion's lines are in the reciprocal axes of the conventional cell, and run from Γ up to the wave that doubles the primitive cell. A point with * is interpolated, which is least sure for the lowest branches, and can make a real mode imaginary.", "A negative frequency is an imaginary one.", "The remaining notes are on the crystal's structure and ground state.", "A real form can lie above another if it is made at high pressure or temperature. DFT can also misrank two forms, as r²SCAN puts rutile above anatase, and hcp Co above bcc."], "caution": "Some of these results are doubtful; see the notes after them.", "values": {"has_imaginary_modes": true, "most_imaginary_frequency_cm-1": -25, "most_imaginary_at": "L", "highest_frequency_cm-1": 79, "frequencies_at_zone_boundary_cm-1": {"L": [-25, -25, 53], "X": [53, 53, 79]}, "dispersion_cm-1": {"(ζ, 0, 0)": {"ζ = 0": [0, 0, 0], "ζ = 1/4*": [24, 24, 32], "ζ = 1/2*": [50, 51, 51], "ζ = 3/4*": [61, 61, 62], "ζ = 1": [53, 53, 79]}, "(ζ, ζ, 0)": {"ζ = 0": [0, 0, 0], "ζ = 1/12*": [-2, 11, 19], "ζ = 1/4*": [20, 37, 51], "ζ = 1/2*": [38, 43, 62], "ζ = 3/4*": [40, 44, 59], "ζ = 1": [53, 53, 79]}, "(ζ, ζ, ζ)": {"ζ = 0": [0, 0, 0], "ζ = 1/8*": [14, 14, 36], "ζ = 1/4*": [30, 30, 62], "ζ = 3/8*": [19, 19, 63], "ζ = 1/2": [-25, -25, 53]}}, "density_of_states": {"bin_width_cm-1": 5, "percent_of_modes": [0, 1, 1, 2, 3, 5, 9, 10, 12, 12, 15, 16, 10, 1, 0, 0], "percent_imaginary": 2.2}, "mean_frequency_cm-1": null, "zero_point_energy_meV_per_atom": null, "vibrational_entropy_J_per_K_mol_atoms": null, "isochoric_heat_capacity_J_per_K_mol_atoms": null}, "structure": {"cell": {"a": 5.286}, "sites": [["La", "4a", 0, 0, 0]], "relaxed_in": "r²SCAN", "starting_structure": "a measured one from the Crystallography Open Database"}, "ground_state": {"method": "r²SCAN", "program": "our DFT code", "energy_above_hull_meV_per_atom": 12, "magnetic_order": "none"}, "notes_on_the_results": {"notes": ["There are imaginary modes at 1 of the 16 wavevectors that were calculated. The lowest calculated mode is 25i cm⁻¹ at L. It moves the atoms mostly across the wavevector. So the crystal, as calculated, would distort at 0 K, unless zero-point motion prevents it. Heat can make such a structure stable, which harmonic phonons can't show.", "The sums over the modes don't count as values, since they need every mode to be real. With every imaginary mode, which is 2.2% of all, taken as a real one of the same size, the sums over the zone give a mean frequency of 45 cm⁻¹, a zero-point energy of 8.4 meV per atom, and at 298 K an entropy of 64.8 and a heat capacity of 24.8 J/(K·mol of atoms).", "The remaining notes are on the crystal's structure and ground state.", "Another structure of this formula, a measured one (COD 9008525) in space group P6_3/mmc, lies 11 meV per atom below the crystal."]}, "run_times": {"this_property": ["Our DFT code, r²SCAN single point, 4 runs (1 atom): from 4 s (18×18×18 k-mesh) to 8 s (24×24×24 k-mesh) on 4 vCPUs (AMD EPYC), summing to 22 s.", "Our DFT code, r²SCAN single point, 19 runs: from 11 s (2 atoms, 2,916 k-points) to 71 s (6 atoms, 972 k-points) on 16 vCPUs, summing to 13 min.", "phonopy, phonon spectrum and thermal properties from given force constants (1 atom): 2 s on 4 vCPUs (Intel Xeon).", "phonopy, phonon density of states from given force constants (1 atom): 4 s on 4 vCPUs (AMD EPYC).", "phonopy, phonon dispersion from given force constants (1 atom): 2 s on 4 vCPUs (AMD EPYC).", "Together these used 3.4 vCPU-hours."]}}